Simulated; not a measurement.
{"formula": "KCdF3", "space_group": "Pm-3m", "property": "infrared spectrum", "method": {"name": "r²SCAN, from the harmonic vibrations at Γ and the Born charges", "program": "dft", "known_error": "In our tests of r²SCAN on 200 measured infrared and Raman lines of 41 crystals, half of the frequencies were within 1.6% and nine in ten within 7%, soft ones worst, but no intensity was compared with a measurement."}, "notes": ["By symmetry, the optical modes are 3T1u, seen in infrared spectra alone; and T2u, seen in neither.", "Only a few kinds of bond are examined in naming a mode's motion, so it may also stretch others.", "The lines are at their harmonic, transverse frequencies, and a negative one is imaginary. Stability away from Γ wasn't calculated. Intensities are areas, averaged over directions and for a mole of the formula as it's written. A relative one has the largest as 100, and is null where symmetry forbids the line. Only the main shares of the kinetic energy are given.", "The remaining notes are on the crystal's structure and ground state.", "A real form can lie above another if it is made at high pressure or temperature. DFT can also misrank two forms, as r²SCAN puts rutile above anatase, and hcp Co above bcc.", "The gap of a halide in r²SCAN is typically 25 to 35% too narrow, by our tests."], "caution": "Some of these results are doubtful; see the notes after them.", "values": {"infrared_active_lines": 3, "strongest_line_cm-1": 444, "its_intensity_km_per_mol": 496, "total_intensity_km_per_mol": 939, "highest_polar_longitudinal_frequency_cm-1": 501, "lines": [{"frequency_cm-1": -21, "symmetry": "T1u", "relative_intensity": 65, "raman_active": false, "kinetic_energy": "K 64%, F 35%"}, {"frequency_cm-1": 47, "symmetry": "T2u", "relative_intensity": null, "raman_active": false, "kinetic_energy": "F 100%"}, {"frequency_cm-1": 129, "symmetry": "T1u", "relative_intensity": 24, "raman_active": false, "kinetic_energy": "F 48%, Cd 35%, K 17%"}, {"frequency_cm-1": 444, "symmetry": "T1u", "relative_intensity": 100, "raman_active": false, "kinetic_energy": "F 90%", "motion": "stretches Cd–F"}]}, "structure": {"cell": {"a": 4.386}, "sites": [["K", "1a", 0, 0, 0], ["Cd", "1b", 0.5, 0.5, 0.5], ["F", "3c", 0, 0.5, 0.5]], "relaxed_in": "r²SCAN", "starting_structure": "a calculated one from the Materials Project"}, "ground_state": {"method": "r²SCAN", "program": "dft", "energy_above_hull_meV_per_atom": 27, "magnetic_order": "none"}, "notes_on_the_results": {"notes": ["The Born charges, as means over directions and each element's atoms, are 1.18 for K, 2.30 for Cd and −1.16 for F. A line's dipole needn't follow from the mean Born charges, since their principal values run from −1.73 to −0.87 for F.", "The lowest vibration at Γ, at 21i cm⁻¹, is too near zero to tell whether the crystal would distort.", "The remaining notes are on the crystal's structure and ground state.", "The crystal lies 27 meV per atom above another structure of this formula, a measured one (COD 1530090) in space group Pnma."]}, "run_times": {"this_property": ["r²SCAN DFPT Γ-point phonons, permittivity and Born charges with their ground state (5 atoms, 108 k-points, further k-points of its own for the field's response): 17 s on 4 vCPUs (Intel Xeon)."]}}